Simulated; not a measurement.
{"formula": "NaCa2IO6", "space_group": "P2_1/c", "property": "Raman spectrum", "method": {"name": "harmonic modes at Γ, from force constants, Born charges and Raman tensors by perturbation theory in r²SCAN, with Placzek's formula for a powder's areas at 532 nm and 300 K, off resonance", "program": "The DFT code, with our own scripts for the modes, their symmetries and their areas", "known_error": "In our tests on 40 insulators, half of 110 measured Raman lines were met within 1.4%, and nine in ten within 7%; the line of largest area was the one that is measured strongest in 8 of 10 crystals (whose spectra we took from memory), and no efficiency was set against a measured one."}, "notes": ["Strongest means of largest area. Widths aren't calculated, and a narrow line may stand taller.", "Only a few kinds of bond are examined in naming a mode's motion, so it may also stretch others.", "The values leave out spin–orbit coupling.", "The remaining notes are on the crystal's structure and ground state.", "The gap in r²SCAN is typically 20 to 30% too narrow, by our tests."], "structure": {"cell": {"a": 5.517, "b": 5.797, "c": 9.566, "beta": 124.07}, "sites": [["Na", "2a", 0, 0, 0], ["Ca", "4e", 0.2246, 0.0593, 0.7436], ["I", "2d", 0.5, 0, 0.5], ["O", "4e", 0.1769, 0.1749, 0.4543], ["O", "4e", 0.2636, 0.7333, 0.4276], ["O", "4e", 0.3933, 0.0565, 0.2789]], "relaxed_in": "r²SCAN", "starting_structure": "a calculated one from the Materials Project"}, "values": {"lines_allowed_by_symmetry": 24, "strongest_line_cm-1": 716, "strongest_line_percent_of_area": 62, "strongest_line_efficiency_1e-9_per_cm_per_sr": 270, "total_efficiency_1e-9_per_cm_per_sr": 440, "lines": [{"frequency_cm-1": 116, "symmetry": "Ag", "area_percent_of_strongest": 5, "kinetic_energy_and_motion": "O 59%, Ca 41%; turns IO₆ groups"}, {"frequency_cm-1": 117, "symmetry": "Bg", "area_percent_of_strongest": "<1", "kinetic_energy_and_motion": "O 72%, Ca 28%; turns IO₆ groups"}, {"frequency_cm-1": 143, "symmetry": "Ag", "area_percent_of_strongest": 2, "kinetic_energy_and_motion": "O 69%, Ca 31%; turns IO₆ groups"}, {"frequency_cm-1": 183, "symmetry": "Ag", "area_percent_of_strongest": 2, "kinetic_energy_and_motion": "Ca 85%"}, {"frequency_cm-1": 185, "symmetry": "Bg", "area_percent_of_strongest": "<1", "kinetic_energy_and_motion": "Ca 61%, O 39%"}, {"frequency_cm-1": 196, "symmetry": "Bg", "area_percent_of_strongest": 2, "kinetic_energy_and_motion": "O 85%, Ca 15%; turns IO₆ groups"}, {"frequency_cm-1": 217, "symmetry": "Bg", "area_percent_of_strongest": 2, "kinetic_energy_and_motion": "Ca 71%, O 29%"}, {"frequency_cm-1": 224, "symmetry": "Ag", "area_percent_of_strongest": 4, "kinetic_energy_and_motion": "O 74%, Ca 26%; turns IO₆ groups"}, {"frequency_cm-1": 249, "symmetry": "Ag", "area_percent_of_strongest": 2, "kinetic_energy_and_motion": "Ca 74%, O 26%"}, {"frequency_cm-1": 265, "symmetry": "Bg", "area_percent_of_strongest": 1, "kinetic_energy_and_motion": "Ca 55%, O 45%"}, {"frequency_cm-1": 278, "symmetry": "Bg", "area_percent_of_strongest": "<1", "kinetic_energy_and_motion": "Ca 63%, O 37%"}, {"frequency_cm-1": 280, "symmetry": "Ag", "area_percent_of_strongest": "<1", "kinetic_energy_and_motion": "O 61%, Ca 39%; turns IO₆ groups"}, {"frequency_cm-1": 433, "symmetry": "Ag", "area_percent_of_strongest": 3, "kinetic_energy_and_motion": "O 99%; bends IO₆ groups"}, {"frequency_cm-1": 445, "symmetry": "Bg", "area_percent_of_strongest": 2, "kinetic_energy_and_motion": "O 97%; bends IO₆ groups"}, {"frequency_cm-1": 459, "symmetry": "Ag", "area_percent_of_strongest": 9, "kinetic_energy_and_motion": "O 100%; bends IO₆ groups"}, {"frequency_cm-1": 475, "symmetry": "Ag", "area_percent_of_strongest": 7, "kinetic_energy_and_motion": "O 99%; bends IO₆ groups"}, {"frequency_cm-1": 476, "symmetry": "Bg", "area_percent_of_strongest": 4, "kinetic_energy_and_motion": "O 98%; bends IO₆ groups"}, {"frequency_cm-1": 492, "symmetry": "Bg", "area_percent_of_strongest": 4, "kinetic_energy_and_motion": "O 99%; bends IO₆ groups"}, {"frequency_cm-1": 622, "symmetry": "Ag", "area_percent_of_strongest": 4, "kinetic_energy_and_motion": "O 100%; stretches I–O antisymmetrically"}, {"frequency_cm-1": 638, "symmetry": "Ag", "area_percent_of_strongest": 3, "kinetic_energy_and_motion": "O 100%; stretches I–O antisymmetrically"}, {"frequency_cm-1": 643, "symmetry": "Bg", "area_percent_of_strongest": 4, "kinetic_energy_and_motion": "O 100%; stretches I–O antisymmetrically"}, {"frequency_cm-1": 680, "symmetry": "Bg", "area_percent_of_strongest": 1, "kinetic_energy_and_motion": "O 99%; stretches I–O antisymmetrically"}, {"frequency_cm-1": 716, "symmetry": "Ag", "area_percent_of_strongest": 100, "kinetic_energy_and_motion": "O 100%; stretches I–O symmetrically"}, {"frequency_cm-1": 717, "symmetry": "Bg", "area_percent_of_strongest": "<1", "kinetic_energy_and_motion": "O 99%; stretches I–O symmetrically"}], "optical_modes_by_where_symmetry_allows_them": {"Raman": "12Ag + 12Bg", "infrared": "17Au + 16Bu"}, "mean_electronic_permittivity": 3.16}, "measured": ["The measured highest Raman-active phonon that isn't an LO mode is 721 cm⁻¹, by Raman spectroscopy, on a powder (Kubel et al., Zeitschrift für anorganische und allgemeine Chemie, 2013).", "A measured frequency includes anharmonicity, which a harmonic one leaves out, and a mode that the measurement doesn't see can lie higher."], "ground_state": {"method": "r²SCAN", "program": "dft", "energy_above_hull_meV_per_atom": 0, "magnetic_order": "none"}, "notes_on_the_results": {"notes": ["In the vibration at 716 cm⁻¹, with the largest move of an atom taken as 0.1 Å, the first-order changes of length include +0.09 to +0.10 Å for I–O (1.88 to 1.89 Å long), −0.09 to −0.06 Å for Na–O (2.27 to 2.36 Å long, and changing most at 2.27) and −0.06 to 0.00 Å for Ca–O (2.33 to 2.71 Å long, and changing most at 2.37).", "For the three strongest lines, the sites with at least 15% of the kinetic energy are: O1 (40%), O2 (31%) and O3 (29%) in the Ag line at 716 cm⁻¹; O1 (43%), O2 (35%) and O3 (22%) in the Ag line at 459 cm⁻¹; O3 (46%) and O1 (42%) in the Ag line at 475 cm⁻¹. An element's sites are numbered in the structure's order.", "A separate calculation of its harmonic spectrum, by frozen waves, found no imaginary mode at its own wavevectors."]}, "run_times": {"this_property": ["r²SCAN DFPT Γ-point phonons, permittivity and Born charges with their ground state (20 atoms, 36 k-points, further k-points of its own for the field's response): 41 s on 16 vCPUs (AMD EPYC).", "r²SCAN DFPT Raman tensors and χ⁽²⁾ with their ground state (20 atoms, 18 k-points, 48-point k-mesh for the density and further k-points of its own for the field's response): 79 s on 16 vCPUs (Intel Xeon).", "Together these used 32 vCPU-minutes."]}}